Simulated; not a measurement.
{"formula": "C12H17ClN2OS", "space_group": "P-1", "property": "effective masses", "method": {"name": "r²SCAN+rVV10 without spin–orbit coupling or phonons, as the bare bands' conductivity masses, averaged over each edge's carriers at 300 K", "program": "The DFT code and BoltzTraP2 26.3.1"}, "notes": ["A carrier's mass is the harmonic mean over directions.", "The distance to the next band is the least at one k-point, among the states within 0.1 eV of the edge.", "A density-of-states mass gives the effective density of states at 300 K, and can lie under the conductivity mass where a band isn't parabolic.", "Values are capped at 50 mₑ. A heavier mass is only rough, and the interpolation's noise can make it far too light.", "Coordinates of k are in the reciprocal axes of the conventional cell.", "The remaining notes are on the crystal's structure and ground state.", "In a crystal of molecules, the gap in r²SCAN+rVV10 was typically 35 to 45% narrower than by G₀W₀ in our tests."], "structure": {"cell": {"a": 6.782, "b": 7.869, "c": 12.895, "alpha": 73.83, "beta": 85.57, "gamma": 71.75}, "sites": [["C", "2i", 0.1004, 0.2373, 0.4629], ["C", "2i", 0.0936, 0.4654, 0.7105], ["C", "2i", 0.2315, 0.9579, 0.7497], ["C", "2i", 0.2789, 0.3072, 0.4117], ["C", "2i", 0.2512, 0.0944, 0.0485], ["C", "2i", 0.2444, 0.0047, 0.8534], ["C", "2i", 0.2424, 0.1828, 0.8544], ["C", "2i", 0.2464, 0.229, 0.9514], ["C", "2i", 0.2548, 0.8723, 0.9515], ["C", "2i", 0.2587, 0.9159, 0.0484], ["C", "2i", 0.2724, 0.348, 0.2898], ["C", "2i", 0.2555, 0.4167, 0.9512], ["H", "2i", 0.0846, 0.2336, 0.5481], ["H", "2i", 0.1199, 0.6155, 0.1887], ["H", "2i", 0.1204, 0.099, 0.454], ["H", "2i", 0.0795, 0.0345, 0.7108], ["H", "2i", 0.1167, 0.5277, 0.9145], ["H", "2i", 0.278, 0.4319, 0.4337], ["H", "2i", 0.2569, 0.1261, 0.1246], ["H", "2i", 0.2581, 0.7332, 0.9534], ["H", "2i", 0.282, 0.8184, 0.2065], ["H", "2i", 0.2708, 0.2244, 0.2669], ["H", "2i", 0.2498, 0.8104, 0.7646], ["H", "2i", 0.2709, 0.4236, 0.0335], ["H", "2i", 0.3501, -0.0075, 0.6927], ["H", "2i", 0.4074, 0.3881, 0.2536], ["H", "2i", 0.4236, 0.1995, 0.4434], ["H", "2i", 0.3894, 0.445, 0.9051], ["H", "2i", 0.3822, 0.2842, 0.708], ["O", "2i", 0.2722, 0.778, 0.1407], ["N", "2i", 0.0912, 0.5046, 0.2443], ["N", "2i", 0.2502, 0.315, 0.7537], ["S", "2i", 0.155, 0.6154, 0.5954], ["Cl", "2i", 0.3225, 0.8348, 0.3544]], "relaxed_in": "r²SCAN+rVV10", "starting_structure": "a measured one from the Crystallography Open Database"}, "values": {"electron_mass_mₑ": 18, "electron_masses_by_direction_mₑ": {"at 15° from the normal to the bc plane": 11, "at 10° from [01−1]": 18, "at 27° from b": "over 50"}, "electron_density_of_states_mass_mₑ": 9.7, "effective_density_of_conduction_states_at_300_K_per_cm3": 7.6e+20, "conduction_bottom_at": "zone-boundary point k = (0, 0.5, 0)", "distance_to_the_next_conduction_band_eV": 0.01, "hole_mass_mₑ": "over 50", "hole_masses_by_direction_mₑ": {"at 3° from the normal to the bc plane": 44, "at 9° from b": "over 50", "at 8° from c": "over 50"}, "hole_density_of_states_mass_mₑ": 16, "effective_density_of_valence_states_at_300_K_per_cm3": 1.6e+21, "valence_top_at": "near k = (−0.27, 0.35, 0.29)", "distance_to_the_next_valence_band_eV": 0.33}, "ground_state": {"method": "r²SCAN+rVV10", "program": "dft", "energy_above_hull_meV_per_atom": 142, "magnetic_order": "none"}, "notes_on_the_results": {"notes": ["Electrons, whose edge lies at the zone-boundary point k = (0, 0.5, 0): 11.0 mₑ at 15° from the normal to the bc plane, 17.5 at 10° from [01−1] and 52 at 27° from b, with a harmonic mean of 18.0. Their density-of-states mass, with all bands and valleys, is 9.74 mₑ. At the edge's own wavevector, the next band lies 0.18 eV higher. Among the states within 0.1 eV of the edge, that vertical distance falls to about 0.01 eV.", "Holes, whose edge lies at a point near k = (−0.27, 0.35, 0.29): 43.5 mₑ at 3° from the normal to the bc plane, 94 at 9° from b and 290 at 8° from c, with a harmonic mean of 81. Their density-of-states mass, with all bands and valleys, is 15.9 mₑ. At the edge's own wavevector, the next band lies 0.47 eV lower. Among the states within 0.1 eV of the edge, that vertical distance falls to about 0.33 eV."], "on_the_method": {"known_error": "We have no test on crystals of molecules or on bands as narrow as its electrons' and holes', whose masses depend strongly on the functional, and whose real carriers often hop as small polarons."}}, "run_times": {"this_property": ["r²SCAN+rVV10 single point with band energies, 5 runs (68 atoms, 18 k-points): from 18 s (bands at 46 k-points) to 2.3 min (bands at 320 k-points) on 16 vCPUs (Intel Xeon), summing to 6.7 min.", "BoltzTraP2, band interpolation and Boltzmann transport (68 atoms, 5 bands, 166 irreducible k-points): 3 s on 4 vCPUs (AMD EPYC).", "Together these used 1.8 vCPU-hours."]}}